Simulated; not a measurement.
{"formula": "Sr3O(CO4)", "space_group": "I4/mcm", "property": "point defect", "of": {"defect": "F on O's site", "site": ["O", "4c", 0, 0, 0]}, "method": {"name": "r²SCAN supercell at one k-point, searched from several starting structures in PBEsol, corrected for its size, and set against HSE06's band edges", "program": "VASP 6.6.1, with our DFT code for the band edges and the permittivity, and pydefect 0.10.1 for the correction"}, "notes": ["Charges from +1 to −1 were calculated, in a supercell of 72 atoms whose images lie 9.6 Å apart. There, at one mean-value k-point, away from Γ, VASP relaxed twelve defect structures with PBEsol, and then, with r²SCAN, the best at each charge that the defect held. A relaxation stops, often at its first step in the second functional, once it is predicted to gain under 4 meV more in the first or 8 meV in the second, and that gain is counted. One that runs out of steps may have up to 50 meV left. The size correction (after Kumagai and Oba) uses a static permittivity of 13.6 to 17.1 by axis. Of two sites it is on the one that is lowest at a charge of +1, by 0.18 eV in PBEsol. Its other charges were started only there, and on another site its levels may differ.", "The remaining notes are on the crystal's structure and ground state.", "The gap in r²SCAN is typically 20 to 30% too narrow, by our tests."], "caution": "Some of these results are doubtful; see the notes after them.", "structure": {"cell": {"a": 6.816, "c": 10.023}, "sites": [["Sr", "4a", 0, 0, 0.25], ["Sr", "8h", 0.1814, 0.6814, 0], ["C", "4b", 0, 0.5, 0.25], ["O", "4c", 0, 0, 0], ["O", "16l", 0.1182, 0.6182, 0.3328]], "relaxed_in": "r²SCAN", "starting_structure": "a guess, made by putting other elements into a known structure and scaling its cell"}, "values": {"host_band_gap_eV": 6.58, "stable_charges": [1, 0], "further_charges_may_be_stable": true, "transition_levels": [{"charges": "+1/0", "above_valence_band_eV": null, "below_conduction_band_eV": null}], "formation_energy_with_fermi_level_at_valence_band_top_eV": {"+1": -2.26, "0": null}, "formation_energy_with_fermi_level_in_mid_gap_eV": 1.04, "growth_for_these_energies": {"favours_the_defect": "most", "chemical_potentials_from_elements_at_0_K_eV": {"F": -4.98, "O": -3.18}, "in_equilibrium_with": ["the phases into which the crystal would decompose, in its place", "elemental C", "solid SrO from the Materials Project", "solid SrCO₃ from the Materials Project", "solid SrF₂ from the Materials Project"]}, "unpaired_electrons": {"+1": 0, "0": 1}}, "ground_state": {"method": "r²SCAN", "program": "our DFT code", "energy_above_hull_meV_per_atom": 71, "magnetic_order": "none"}, "notes_on_the_results": {"notes": ["Aligned by the mean electrostatic potential, HSE06's valence-band top lies 0.80 eV below r²SCAN's, and its conduction-band bottom 0.37 eV above r²SCAN's, whose gap is 5.41 eV with the supercell's settings. Unless it is said below, a deep level stays put while those edges move, so its depth changes by that edge's shift.", "It isn't known whether the defect can turn negative.", "At a charge of +1, it has 6 Sr at 2.57 Å and 6 O at 3.02 to 3.12 Å, where O had 6 Sr at 2.50 Å and 6 O at 3.20 Å. At a charge of 0 the defect has the localised electron. 36% of its orbital is on one Sr, with 40% in all on two more Sr nearby. The first Sr's 9 bonds to O, of 2.44 to 2.95 Å, change by between −0.20 and +0.63 Å, and its bond to F, of 2.57 Å, lengthens by 0.16 Å. The Sr moves 0.28 Å relative to those neighbours.", "These energies put the crystal 71 meV per atom above its competing phases of other formulas, so it is taken as level with them, which narrows the chemical potentials' range or fixes them.", "The following capture's numbers are only for information, and aren't settled, since the energy of one of its two charges isn't. At a charge of 0 the defect can capture a hole from the valence-band top, which frees 5.80 eV. The atoms then move, by 7.1 amu^½ Å in mass-weighted distance, and give 1.37 eV to phonons, so the emission peaks at 4.43 eV. Of that relaxation, 0.44 eV is the correction for the cell's size, mostly for the ions' polarisation beyond it. The motion and its forces are only those within the cell. By the forces that set off that motion, the phonons' mean energy is 43 meV, and so the Huang–Rhys factor is 32. That makes the band 0.57 eV wide at half its height in the cold, and 0.69 eV at 300 K. The two states' parabolas cross 3.6 eV up, which is the classical barrier to capture without light. Any error in HSE06's gap passes into these energies.", "At a charge of −1 the extra electrons spread widely from each of the search's usual starting structures that settled in PBEsol, whose conduction band lies too low. So four distorted starting structures were relaxed again at a k-point where that band lies 0.36 eV higher. None gave a settled structure with those electrons localised in the gap. A DX centre isn't ruled out.", "At a charge of 0 the electron is loosely trapped. In our tests such ones came out up to 1.1 eV deeper than in HSE06, so that charge's energy and levels aren't settled.", "These numbers aren't settled, and are only for information. With the Fermi level at the valence-band top, the formation energy came out at 3.54 eV at a charge of 0. A localised carrier's energy is from an orbital of the distorted cell without it, and moves with its band edge from r²SCAN to HSE06. Counted from the valence-band top, the runs put the level (+1/0) at 5.80 eV.", "F₂ and O₂ are taken as no richer than at 1000 K and 1 bar, and all else is at 0 K. With the Fermi level less than 2.26 eV above the valence-band top its energy is below zero, so it would form until it had pushed the Fermi level back. No growth is in equilibrium with so unstable a crystal. Its own atoms' chemical potentials are on average 0.07 eV higher than those that are used, and one element's may be many times that, which would shift the formation energies, but not the levels.", "Only the nearest neighbours are listed, so longer bonds may be left out. HSE06 often makes so wide a gap too narrow, by a few tenths of an eV or, in the widest, by over 2 eV, so levels may lie further from one edge or both than is given, and one just inside the true gap may be missed. The edges' error also passes into the formation energies of charged states, and of those with a shallow or localised carrier."], "on_the_method": {"known_error": "Twenty donors' levels were 0.15 eV from measured ones on average, but the seven deeper than 0.1 eV were 0.4 off and the worst 1.4; formation energies were 0.5 eV off for Schottky and Frenkel pairs, nearly all in halides, and a like calculation of neutral oxygen vacancies was 0.8 eV off."}}, "run_times": {"this_property": ["Our DFT code, r²SCAN single point (18 atoms, 75 k-points): 6 s on 4 vCPUs (Intel Xeon).", "Our DFT code, HSE06 single point with band energies (18 atoms, 3×3×3 k-mesh, bands at 2 k-points): 27 s on 16 vCPUs (AMD EPYC).", "Our DFT code, r²SCAN single point with band energies (18 atoms, 75 k-points, bands at 4 k-points): 13 s on 4 vCPUs (Intel Xeon).", "Our DFT code, r²SCAN DFPT Γ-point phonons, permittivity and Born charges with their ground state (18 atoms, 75 k-points, further k-points of its own for the field's response): 41 s on 16 vCPUs (Intel Xeon).", "pydefect, finite-size charge corrections, 18 runs: 2 to 6 s each on 4 vCPUs (AMD EPYC), summing to 59 s.", "Its runs, timed or not, include those on the perfect crystal, and any on an element, but not those behind its hull of competing phases."]}}